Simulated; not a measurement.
{"formula": "TiNbRhAu", "space_group": "P4mm", "property": "relaxed structure and formation energy", "method": {"name": "r²SCAN", "program": "our DFT code", "known_error": "On alloys and other crystals with few anions or none in our tests, it missed measured formation enthalpies by 0.05 eV per atom and volumes by 1.5% on average. Its competing phases and elements may have used any of our builds. Put on one zero, their energies agreed within 0.13 meV per atom in nine of ten, but about one magnetic run in fifty ended in another state."}, "notes": ["A learned potential took the relaxation's first steps, and DFT finished it. No distortion of lower symmetry was looked for, except any that an order of spins or orbitals brings, so the crystal may be unstable against one.", "The values with spin–orbit coupling rest on a further run, with no atom moved and the spins started along c. All the others leave it out. In our tests on six compounds, our DFT code and VASP differed by 0.01 eV per atom on average in the coupling's effect on the formation energy.", "The hull is built from a list of measured and predicted phases of these elements, in the same method. Most of those were relaxed by a learned potential and then loosely by DFT, which in a few left the potential's cell as it was.", "In our tests the cohesive energies of 22 transition metals missed by 0.4 eV per atom on average, and a compound carries its elements' errors in proportion.", "The states at the Fermi level are averaged over about 0.1 eV.", "Our list of phases has no other structure of this formula, so none was compared."], "caution": "Some of these results are doubtful; see the notes after them.", "values": {"formation_energy_eV_per_atom": -0.441, "energy_above_hull_meV_per_atom": 92, "cohesive_energy_eV_per_atom": 5.44, "band_gap_eV": 0.0, "states_at_fermi_level_per_eV_per_atom": 1.02, "unenhanced_sommerfeld_coefficient_mJ_per_K2_per_mol_of_atoms": 2.4, "density_g_per_cm3": 11.34, "volume_Å3_per_atom": 16.13, "magnetic_order": "ferromagnetic", "kind_of_order_is_decided_in_this_method": false, "net_moment_μB_per_formula_unit": 0.63, "formation_energy_with_spin_orbit_eV_per_atom": -0.46, "band_gap_with_spin_orbit_eV": 0.0, "states_at_fermi_level_with_spin_orbit_per_eV_per_atom": 1.0, "dimensions_of_bonding": 3, "is_polar": true, "nearest_neighbours_Å": {"Ti–Rh": 2.67, "Nb–Rh": 2.79, "Au–Au": 2.86}, "neighbours": {"Ti": "4 Rh at 2.67 Å, 4 Ti at 2.86 Å and 4 Au at 2.89 Å [cuboctahedron]", "Nb": "4 Rh at 2.79 Å, 4 Nb at 2.86 Å and 4 Au at 2.95 Å [cuboctahedron]", "Rh": "4 Ti at 2.67 Å, 4 Nb at 2.79 Å and 4 Rh at 2.86 Å [cuboctahedron]", "Au": "4 Au at 2.86 Å, 4 Ti at 2.89 Å and 4 Nb at 2.95 Å [cuboctahedron]"}, "shortest_distances_of_other_pairs_Å": {"Ti–Nb": 3.65, "Rh–Au": 3.8}, "lowest_mixture_of_other_formulas": [{"formula": "TiAu2", "space_group": "Cmcm", "share_of_atoms": 0.375, "formation_energy_eV_per_atom": -0.489, "structure_is_from": "our own calculations"}, {"formula": "Nb3Rh", "space_group": "Pm-3n", "share_of_atoms": 0.333, "formation_energy_eV_per_atom": -0.315, "structure_is_from": "the Materials Project"}, {"formula": "Ti3Rh4", "space_group": "P-1", "share_of_atoms": 0.292, "formation_energy_eV_per_atom": -0.841, "structure_is_from": "our own calculations"}], "energy_above_that_mixture_meV_per_atom": 92}, "structure": {"cell": {"a": 2.865, "c": 7.861}, "sites": [["Ti", "1a", 0, 0, 0], ["Nb", "1a", 0, 0, 0.4643], ["Rh", "1b", 0.5, 0.5, 0.2207], ["Au", "1b", 0.5, 0.5, 0.7373]], "relaxed_in": "r²SCAN", "before_relaxation": {"source": "a calculated one from the Alexandria database", "space_group": "P4mm", "cell": {"a": 2.87, "c": 7.99}, "sites": [["Ti", "1a", 0, 0, 0], ["Nb", "1a", 0, 0, 0.4632], ["Rh", "1b", 0.5, 0.5, 0.2167], ["Au", "1b", 0.5, 0.5, 0.736]]}}, "notes_on_the_results": {"notes": ["Another state ties with parallel spins, which are shown by convention.", "The formation energy is relative to ω-Ti (lower in r²SCAN than its usual form), bcc Nb, fcc Rh and fcc Au.", "The magnetic order is undecided, since the lowest states are too close to rank with confidence. DFT often gives a metal weak moments that the real one lacks, so this one's may not be real."]}, "run_times": {"relaxation_and_ground_state": ["The learned potential PET-MAD, first guess at the structure, which DFT may not use (4 atoms): 14 s on 4 vCPUs (Intel Xeon).", "Our DFT code, r²SCAN single point, 10 runs: from 5 s (4 atoms, 486 k-points, light settings) to 40 s (8 atoms, 288 k-points, spin-polarised, light settings) on 4 vCPUs, summing to 2.8 min.", "Our DFT code, r²SCAN single point, 5 runs (spin-polarised): from 14 s (8 atoms, 1,728 k-points) to 3.5 min (16 atoms, 864 k-points) on 16 vCPUs, summing to 5.7 min.", "Our DFT code, r²SCAN relaxation, 2 runs (4 atoms, 588 k-points): 17 s (6 steps) and 24 s (spin-polarised, 7 steps) on 4 vCPUs (AMD EPYC).", "Our DFT code, r²SCAN relaxation, 8 runs: from 10 s (4 atoms, 3,456 k-points, 5 steps) to 2.5 min (16 atoms, 864 k-points, spin-polarised, 5 steps) on 16 vCPUs, summing to 7.0 min.", "Our DFT code, r²SCAN single point with band energies (4 atoms, 3,456 k-points, bands at 288 k-points, spin-polarised): 34 s on 16 vCPUs (Intel Xeon).", "Our DFT code, r²SCAN single point with density of states (4 atoms, 2,000 k-points, spin-polarised): 25 s on 4 vCPUs (AMD EPYC).", "Our DFT code, r²SCAN+SOC single point with density of states (4 atoms, 2,000 k-points): 40 s on 16 vCPUs (Intel Xeon).", "Together these used 4.0 vCPU-hours."]}}